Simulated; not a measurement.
{"formula": "Sr2CdPuO6", "space_group": "P2_1/c", "property": "magnetic ordering temperature, exchange couplings and magnons", "method": {"name": "r²SCAN+U (U = 1 eV on Pu) fit to collinear orders' energies, with a classical Monte Carlo", "program": "The DFT code and UppASD 6.0.2", "known_error": "Our tests had too few crystals with such spins to give its error."}, "notes": ["These values belong to the calculated collinear order, which may well not be the real one, and another order would have others.", "The couplings are from the energies of collinear orders, with the relaxed crystal held. 17 runs were made, in cells of up to 40 atoms. The k-meshes have 16 to 36 points.", "The Curie–Weiss temperature is much rougher than an ordering temperature, and can have the wrong sign where couplings compete.", "With the same couplings, quantum spins S would have mean-field and Curie–Weiss temperatures (S + 1)/S times as large as these classical ones.", "With a U the couplings and magnons may still be too strong. Classical spins order too low, which can hide that in the temperature.", "The remaining notes are on the crystal's structure and ground state.", "With spin–orbit coupling a gap in r²SCAN+U is usually too narrow, so it needn't be nearer the real one than the gap without.", "r²SCAN+U can choose the wrong magnetic order, or give one to a crystal that really has none."], "caution": "Some of these results are doubtful; see the notes after them.", "structure": {"cell": {"a": 5.879, "b": 6.023, "c": 10.202, "beta": 125.18}, "sites": [["Sr", "4e", 0.2376, 0.049, 0.7485], ["Cd", "2a", 0, 0, 0], ["Pu", "2d", 0.5, 0, 0.5], ["O", "4e", 0.1706, 0.188, 0.4553], ["O", "4e", 0.2561, 0.7183, 0.4454], ["O", "4e", 0.3605, 0.0367, 0.2635]], "relaxed_in": "r²SCAN+U (U = 1 eV on Pu)", "starting_structure": "a calculated one from the Alexandria database"}, "values": {"neel_temperature_K": null}, "ground_state": {"method": "r²SCAN+U", "program": "dft", "energy_above_hull_meV_per_atom": 12, "magnetic_order": "antiferromagnetic"}, "notes_on_the_results": {"notes": ["Because of the f moments of Pu, none of the figures below is given as a value.", "They are fitted to E = −Σ J e·e over pairs of unit vectors, so a positive J favours parallel spins. There are 6 couplings, out to 8.4 Å, which take in those of longer bonds. The fit has no separate term for one bond within that reach, at 8.42 Å, so its coupling is either missing or taken in by others. The fit misses the energies by 0.00 meV per spin, where those energies span 2.7 meV per spin. The spins are Pu 2.0 μB, by the orders' net moments. Spin–orbit coupling is left out, and the functional describes the f moments of Pu badly, so what follows may be far from the truth. One of the orders lies 0.09 meV per spin below the calculated order.", "The chief couplings in meV, each with the first atom's number of such neighbours and how their spins lie: Pu–Pu −0.37 (2 at 5.88 Å, opposed), −0.37 (4 at 5.92 Å, opposed), −0.04 (4 at 5.92 Å, parallel), −0.51 (2 at 6.02 Å, parallel), −0.08 (2 at 8.34 Å, opposed), −0.13 (2 at 8.42 Å, opposed).", "All of one atom's couplings add up to: Pu +1.47 meV. In such a sum each counts as positive where it favours this order. In the model, parallel spins lie 2.6 meV per spin above this order, with the structure held.", "Cooled in UppASD, the model ends in a spiral or canted state, 0.24 meV per spin below this order. That gain is 24.7% of the cooled state's energy. In that state the Pu–Pu pairs at 5.92 Å that are opposed in this order have a mean cosine of −0.45, and the Pu–Pu pairs at 6.02 Å that are parallel in this order have a mean cosine of −0.60.", "In a classical Monte Carlo (UppASD) the cooled state orders at 4.4 K, against 7.5 K in mean field. That state isn't the collinear order that was calculated. The Curie–Weiss temperature is −15 K for these classical spins.", "The remaining notes are on the crystal's structure and ground state.", "The ground state's moments on plutonium are the spins alone, without the orbital moments that spin–orbit coupling brings. The real moments on plutonium, and their order, may be quite different, or they may vanish.", "The ground state's band edges weren't searched for again with spin–orbit coupling, so its gap with that may be too wide."]}, "run_times": {"this_property": ["r²SCAN+U single point, 16 runs (spin-polarised): from 23 s (40 atoms, 18 k-points) to 2.8 min (40 atoms, 16 k-points) on 16 vCPUs, summing to 24 min.", "r²SCAN+U single point (20 atoms, 36 k-points, spin-polarised): 1.9 min on 4 vCPUs (Intel Xeon).", "UppASD, classical Heisenberg Monte Carlo temperature scan with the model's ground state (4 spins and 32 couplings per cell, supercells of some thousands of spins): 34 s on 16 vCPUs (AMD EPYC).", "Together these used 6.6 vCPU-hours."]}}